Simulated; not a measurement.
{"material": "Rh(001) on LiTaO₃(10−10) (lithium niobate structure)", "family": "metal films on oxides and halides", "design": {"metal": "Rh(001)", "substrate": "LiTaO3(10-10)"}, "interface": "Rh(001) on LiTaO₃(10−10) (lithium niobate structure)", "metal_structure": "fcc", "model": "A clean film on a clean face, at 0 K. It is strained to a common cell with at least six of its atoms to a layer, and never to a smaller one or a multiple of that, even where the two lattices match, so it usually meets the face at many different sites. The work of adhesion is the work to part them, or twice the metal's surface energy if that is less. The contact angle follows from it by the Young–Dupré equation.", "method": "r²SCAN+rVV10 with PAW at 450 eV, in the DFT code. The learned potential PET-MAD searched for the face's reconstruction and the film's placing, and DFT relaxed the lowest that it found, with the ceramic's lower half held and the film's outer layers rigid. There is no dipole correction. Each material's crystal and surface energy, and an insulator's band edges, were calculated once beforehand, and aren't among this design's timed runs.", "check_against_measurements": {"summary": "The work of adhesion was compared with published wetting, mostly read at second hand (Harding 1970, Ogino 1973, Li 1992, Gladkikh 2015, and others). Nearly all is of liquid drops, whose works were divided by 0.78, the median ratio of the liquids' measured tensions to the calculated surface energies. On 46 pairs, changes were 0.73 J/m² off, against 0.84 for predicting none, but changes of substrate alone were no better than predicting none, and Fe, Co and Ni on silica came out about 1 J/m² too low. So the least change is supported only for a change of metal. A single contact angle, fitted to all pairs, does better, at 0.60. Pairs that reacted in the laboratory were left out, though some are allowed here, such as Ti on MgO. The angle was not scored, and the height and the barrier are unchecked. Three pairs that were found later, on Y₂O₃ and BaTiO₃, were missed by 0.4 to 0.6 J/m², and leave those figures nearly as they are. Only 16 of the listed crystals were compared, so the rest are unchecked, as are films of Sb, Bi and compounds.", "properties": {"work of adhesion": {"bar": "missed, with an error in a change of 0.73 J/m² where at most 0.45 was allowed, and 73% of signs right where 80% were needed", "least_change_taken_as_resolved": "0.8 J/m²"}}, "failed": {"a work of adhesion's change between two substrates": "an error in a change of 0.68 J/m², against a bar of 0.45 and 0.60 for predicting no change"}}, "warnings": ["There is no Hubbard U, and no spin unless the metal is a magnet, so electrons that pass to the oxide's cations are poorly described."], "work_of_adhesion_J_per_m2": 1.47, "work_to_part_J_per_m2": 1.47, "work_to_part_before_sides_relax_J_per_m2": 2.72, "work_to_part_by_PET_MAD_J_per_m2": 0.92, "given_back_as_sides_relax_J_per_m2": {"film": 0.21, "ceramic": 1.04}, "contact_angle_degrees": 121, "metal_surface_energy_J_per_m2": 3.08, "ceramic_surface_energy_mean_of_both_faces_J_per_m2": 1.66, "first_layer_above_highest_ceramic_atom_angstrom": 1.67, "first_layer_to_nearest_ceramic_atom": {"Rh–O": {"least_angstrom": 2.03, "mean_angstrom": 2.43, "film_atoms": 10, "film_atoms_near_the_least": 6, "near_means_within_angstrom": 0.35}, "Rh–Li": {"least_angstrom": 2.75, "mean_angstrom": 3.08, "film_atoms": 10, "film_atoms_near_the_least": 7, "near_means_within_angstrom": 0.35}, "Rh–Ta": {"least_angstrom": 2.68, "mean_angstrom": 3.12, "film_atoms": 10, "film_atoms_near_the_least": 6, "near_means_within_angstrom": 0.35}}, "in_the_top_angstrom_of_a_cell_of_the_bare_face": "4 O and 2 Li", "area_angstrom2": 70.4, "film_principal_strains": [0.0276, -0.0451], "angle_as_laid_between_film_shortest_in_plane_bond_and_face_shortest_repeat_degrees": 0.0, "k_mesh": [5, 2, 1], "electron_barrier_with_HSE06_edges_eV": 1.79, "ceramic_HSE06_gap_on_its_mesh_eV": 5.48, "barrier_range_over_the_middle_atoms_eV": 1.22, "barrier_definition": "The bulk's HSE06 conduction edge, lined up on the electrostatic potential at the slab's middle atoms, less the slab's r²SCAN+rVV10 Fermi level. The range is the span of those atoms' line-ups. That span is between single sites of a thin, relaxed slab, and isn't the mean's error. In 173 test designs the innermost atoms alone moved the mean by at most about 0.25 eV.", "bulk_HSE06_and_r2SCAN_edges_seconds_on_16_CPUs": 25, "crystals": ["LiTaO₃ is indexed in R3c, with a = 5.116 Å, c = 13.763 Å, as DFT relaxed it. It started from the Crystallography Open Database's entry 2101846, which PET-MAD relaxed first."], "structure_relaxed_by_PET_MAD": {"cell_angstrom": [[-1.782, 4.795, 0.0], [-12.901, -4.795, 0.0], [0.0, 0.0, 27.25]], "elements": ["O", "O", "O", "O", "Li", "Li", "Ta", "Ta", "O", "O", "O", "O", "O", "O", "Li", "Li", "Ta", "Ta", "O", "O", "O", "O", "O", "O", "Li", "Li", "Ta", "Ta", "O", "O", "O", "O", "O", "O", "Li", "Li", "Ta", "Ta", "O", "O", "O", "O", "O", "O", "Li", "Li", "Ta", "Ta", "O", "O", "O", "O", "O", "O", "Li", "Li", "Ta", "Ta", "O", "O", "Rh", "Rh", "Rh", "Rh", "Rh", "Rh", "Rh", "Rh", "Rh", "Rh", "Rh", "Rh", "Rh", "Rh", "Rh", "Rh", "Rh", "Rh", "Rh", "Rh", "Rh", "Rh", "Rh", "Rh", "Rh", "Rh", "Rh", "Rh", "Rh", "Rh", "Rh", "Rh", "Rh", "Rh", "Rh", "Rh", "Rh", "Rh", "Rh", "Rh"], "positions_angstrom": [[-14.288, -0.324, 5.5], [-6.363, -1.895, 5.5], [-5.072, 1.772, 6.428], [-10.917, -2.257, 6.429], [-4.537, -1.643, 6.149], [-12.741, 0.679, 6.149], [-8.908, 1.935, 6.781], [-0.813, -0.092, 6.781], [-9.426, 0.166, 6.499], [-2.361, 0.91, 6.499], [-8.408, -1.944, 7.792], [-2.968, 3.173, 7.793], [-12.737, -3.861, 8.012], [-7.499, 1.798, 8.012], [-1.18, 2.362, 8.211], [-7.583, -0.162, 8.21], [-3.961, 1.321, 7.727], [-10.369, -1.19, 7.727], [-4.291, -0.567, 7.999], [-11.852, 0.025, 8.0], [-5.011, 1.967, 9.244], [-10.742, -2.364, 9.244], [-9.138, 0.026, 9.415], [-2.234, 1.204, 9.415], [-8.635, -3.21, 9.463], [-2.185, -0.812, 9.463], [-13.212, 0.546, 9.463], [-4.98, -1.851, 9.463], [-13.529, -1.327, 9.662], [-6.443, -0.639, 9.662], [-12.687, -3.633, 10.793], [-7.324, 1.638, 10.758], [-3.982, -0.821, 10.847], [-11.792, 0.412, 10.856], [-5.168, 0.772, 10.718], [-11.61, -1.582, 10.837], [-8.067, -0.22, 10.896], [-1.584, 2.109, 10.892], [-8.464, -2.119, 11.086], [-3.087, 3.308, 11.123], [-9.278, 0.389, 12.261], [-2.097, 0.814, 12.225], [-13.622, -1.539, 12.485], [-6.604, -0.607, 12.442], [-1.805, 4.841, 12.501], [-6.617, -2.508, 12.966], [-4.523, 3.724, 12.455], [-9.242, -3.354, 12.43], [-5.181, 1.831, 12.448], [-10.871, -2.28, 12.659], [-4.0, -0.337, 13.781], [-11.555, 0.055, 13.739], [-8.405, -2.326, 13.806], [-3.381, 3.218, 13.868], [-9.583, -0.806, 13.732], [-2.094, 1.795, 13.849], [-12.365, -1.828, 13.875], [-5.758, 0.508, 13.636], [-12.942, -3.638, 14.036], [-7.351, 1.413, 14.32], [-12.609, 2.235, 16.084], [-10.015, 2.663, 15.843], [-7.497, 4.127, 16.14], [-4.932, 5.11, 16.006], [-15.127, 1.099, 16.035], [-13.001, 4.846, 15.844], [-10.279, 5.302, 15.901], [-7.953, 6.685, 16.008], [-5.346, 7.689, 15.872], [-15.6, 3.671, 15.992], [-14.2, 2.909, 17.987], [-11.513, 3.907, 17.788], [-9.016, 4.828, 18.057], [-6.479, 5.82, 17.962], [-3.908, 6.742, 17.869], [-13.293, 0.512, 17.964], [-10.761, 1.448, 18.014], [-8.246, 2.382, 17.908], [-5.565, 3.418, 17.943], [-3.0, 4.352, 17.96], [-12.472, 2.188, 19.855], [-9.892, 3.147, 19.855], [-7.312, 4.106, 19.855], [-4.732, 5.065, 19.855], [-15.052, 1.229, 19.855], [-13.363, 4.585, 19.855], [-10.783, 5.544, 19.855], [-8.203, 6.503, 19.855], [-5.623, 7.462, 19.855], [-15.943, 3.626, 19.855], [-14.208, 2.907, 21.75], [-11.628, 3.866, 21.75], [-9.047, 4.825, 21.75], [-6.467, 5.784, 21.75], [-3.887, 6.743, 21.75], [-13.317, 0.509, 21.75], [-10.736, 1.468, 21.75], [-8.156, 2.427, 21.75], [-5.576, 3.386, 21.75], [-2.996, 4.345, 21.75]]}, "structure_relaxed_by_DFT": {"cell_angstrom": [[-1.782, 4.795, 0.0], [-12.901, -4.795, 0.0], [0.0, 0.0, 27.25]], "elements": ["O", "O", "O", "O", "Li", "Li", "Ta", "Ta", "O", "O", "O", "O", "O", "O", "Li", "Li", "Ta", "Ta", "O", "O", "O", "O", "O", "O", "Li", "Li", "Ta", "Ta", "O", "O", "O", "O", "O", "O", "Li", "Li", "Ta", "Ta", "O", "O", "O", "O", "O", "O", "Li", "Li", "Ta", "Ta", "O", "O", "O", "O", "O", "O", "Li", "Li", "Ta", "Ta", "O", "O", "Rh", "Rh", "Rh", "Rh", "Rh", "Rh", "Rh", "Rh", "Rh", "Rh", "Rh", "Rh", "Rh", "Rh", "Rh", "Rh", "Rh", "Rh", "Rh", "Rh", "Rh", "Rh", "Rh", "Rh", "Rh", "Rh", "Rh", "Rh", "Rh", "Rh", "Rh", "Rh", "Rh", "Rh", "Rh", "Rh", "Rh", "Rh", "Rh", "Rh"], "positions_angstrom": [[-14.288, -0.324, 5.5], [-6.363, -1.895, 5.5], [-5.072, 1.772, 6.428], [-10.917, -2.257, 6.429], [-4.537, -1.643, 6.149], [-12.741, 0.679, 6.149], [-8.908, 1.935, 6.781], [-0.813, -0.092, 6.781], [-9.426, 0.166, 6.499], [-2.361, 0.91, 6.499], [-8.408, -1.944, 7.792], [-2.968, 3.173, 7.793], [-12.737, -3.861, 8.012], [-7.499, 1.798, 8.012], [-1.18, 2.362, 8.211], [-7.583, -0.162, 8.21], [-3.961, 1.321, 7.727], [-10.369, -1.19, 7.727], [-4.291, -0.567, 7.999], [-11.852, 0.025, 8.0], [-5.011, 1.967, 9.244], [-10.742, -2.364, 9.244], [-9.138, 0.026, 9.415], [-2.234, 1.204, 9.415], [-8.635, -3.21, 9.463], [-2.185, -0.812, 9.463], [-13.212, 0.546, 9.463], [-4.98, -1.851, 9.463], [-13.529, -1.327, 9.662], [-6.443, -0.639, 9.662], [-12.681, -3.619, 10.787], [-7.334, 1.64, 10.758], [-3.98, -0.825, 10.835], [-11.785, 0.399, 10.831], [-5.164, 0.772, 10.733], [-11.614, -1.59, 10.85], [-8.066, -0.239, 10.895], [-1.589, 2.11, 10.899], [-8.456, -2.138, 11.05], [-3.076, 3.323, 11.13], [-9.284, 0.372, 12.238], [-2.098, 0.806, 12.21], [-13.637, -1.56, 12.508], [-6.607, -0.606, 12.407], [-1.81, 4.822, 12.443], [-6.587, -2.526, 12.798], [-4.533, 3.709, 12.469], [-9.254, -3.367, 12.408], [-5.182, 1.832, 12.442], [-10.863, -2.284, 12.646], [-4.008, -0.32, 13.748], [-11.551, 0.026, 13.683], [-8.372, -2.309, 13.716], [-3.403, 3.211, 13.892], [-9.598, -0.845, 13.653], [-2.08, 1.839, 13.8], [-12.355, -1.854, 13.897], [-5.785, 0.5, 13.631], [-12.932, -3.665, 13.966], [-7.384, 1.427, 14.257], [-12.519, 2.285, 16.066], [-9.975, 2.616, 15.732], [-7.403, 4.172, 16.058], [-4.712, 5.095, 15.997], [-14.986, 1.234, 15.98], [-12.991, 4.851, 15.784], [-10.259, 5.228, 15.815], [-8.026, 6.692, 15.97], [-5.502, 7.533, 15.896], [-15.728, 3.706, 15.992], [-14.149, 2.973, 17.902], [-11.475, 3.966, 17.78], [-8.955, 4.88, 17.968], [-6.386, 5.88, 17.849], [-3.812, 6.795, 17.835], [-13.255, 0.563, 17.896], [-10.719, 1.498, 17.95], [-8.236, 2.43, 17.815], [-5.534, 3.45, 17.884], [-2.964, 4.389, 17.869], [-12.422, 2.239, 19.785], [-9.842, 3.198, 19.785], [-7.261, 4.157, 19.785], [-4.681, 5.116, 19.785], [-15.002, 1.28, 19.785], [-13.313, 4.636, 19.785], [-10.733, 5.596, 19.785], [-8.153, 6.554, 19.785], [-5.572, 7.514, 19.785], [-15.893, 3.678, 19.785], [-14.157, 2.958, 21.679], [-11.577, 3.917, 21.679], [-8.997, 4.876, 21.679], [-6.417, 5.835, 21.679], [-3.837, 6.794, 21.679], [-13.266, 0.561, 21.679], [-10.686, 1.52, 21.679], [-8.106, 2.479, 21.679], [-5.526, 3.438, 21.679], [-2.946, 4.397, 21.679]]}, "notes_on_the_results": {"warnings": ["Relaxed from where they part, the two sides would give 1.53 J/m². The work to part is less, since a side lies lower when it's relaxed as it was first made."]}, "run_times": ["search of a film's placings with PET-MAD (100 atoms): 89 s on 16 vCPUs (Intel Xeon).", "r²SCAN+rVV10 relaxation of a slab, 5 runs (40 to 100 atoms): 33 to 716 s each on 16 vCPUs (AMD EPYC, Intel Xeon).", "r²SCAN+rVV10 levels of a slab (100 atoms): 56 s on 16 vCPUs (AMD EPYC)."]}